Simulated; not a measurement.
{"step": "AlH(CH3)2* + RuCl2(CO)3* → AlH(CH3)2Cl* + RuCl(CO)3*", "face": "RuAl(110)", "about": "Part of a network of reactions for the thermal atomic layer deposition of RuAl on itself. The slab was cut from the crystal at rev-vdW-DF2's lattice (a = 2.993 Å), and is 6.3 Å thick, with its lowest 50% of atoms held and Al and Ru outermost. In rev-vdW-DF2 its surface energy is 42% above that of the lowest face that was tried, (100), at chemical potentials midway between those of the film's equilibria with its two neighbouring solids. In rev-vdW-DF2's tests of this slab with Cl, CO and an adatom, a finer k-mesh than the energies' moved an energy of adsorption by up to 0.007 eV (0.4%), a wider cell (where the site was the same) by 0.01 eV (0.6%), and more held layers by 0.05 eV (2.7%), where the percentages are of those energies' mean size. The clean slab has no moment in rev-vdW-DF2, but r²SCAN+rVV10 has a magnetic state that is 1 meV an atom lower, which isn't used.", "method": "Plane-wave PAW DFT in our DFT code. rev-vdW-DF2 made the structures and vibrations, from starts that learned potentials proposed, and r²SCAN+rVV10, optB88-vdW and RPBE are single points on those structures. optB88-vdW is close kin to rev-vdW-DF2, so their agreement shows little, and RPBE has no dispersion, so it binds large fragments too weakly. A star marks what is adsorbed. Each fragment is alone in its cell on a clean face, where a film that grows is crowded and rough. Energies are electronic, with no zero-point energy unless they say so. The slab is Al32Ru32, with its lowest 32 atoms held, in a cell of 1.01 nm² by 25 Å, with a dipole correction. Its k-mesh is 2×2 shifted for structures and 3×3 for energies, which are extrapolated from a Gaussian smearing of 0.2 eV. Each energy had a search for lower electronic states. rev-vdW-DF2's also tested for a magnet, and the other methods have spin only where it found one. Reactants and products are each at their lowest found, and apart, from runs that aren't among those timed here. For a metal complex that any cycle doses, a whole silane, H2, O2, O3 and N2O, that is only among the forms in which it lands from the gas.", "search": "The learned potential PET-MAD began 36 scans and 80 guesses with the bonds half made, and refined the lowest.", "known_errors": ["Against 9 binding energies of H, O and small molecules on Ru, Rh and Ir, derived from measurements, the mean absolute error was 0.33 eV (29% of the mean size) in rev-vdW-DF2, 0.49 (43%) in r²SCAN+rVV10, 0.33 (29%) in optB88-vdW and 0.29 (25%) in RPBE. In rev-vdW-DF2, all of them were too strong. RPBE's error is mostly that of NH₃ and two alkanes, which it binds too weakly or not at all. In rev-vdW-DF2, 7 differences between them of over 0.2 eV (0.61 on average) were 25% off, and 100% had the right sign. So rev-vdW-DF2 missed our pass mark (0.2 eV and 25%, with differences under 50% off and 85% right in sign). Trends between faces are barely tested. No measured case had a halogen, a precursor or a large ligand, or was on Mo or a compound.", "In all 26 whole reactions that were checked against tabulated enthalpies (of metal halides, carbonyls and RuO₄), all four methods put the way from the gaseous precursor to the film too far uphill, by a mean 1.6 to 1.9 eV a molecule (47% to 57% of the mean size). Their spread doesn't show this error, and how it's shared among the steps is unknown.", "A random 162 steps were searched again on PET-MAD alone, about three times as hard and from another seed. In rev-vdW-DF2 its top was over 0.1 eV lower (about 14% of a typical barrier) in 24, and that much higher in 11. Only 10 of the lower ones were converged saddles that lead to the products, and those were at most 0.5 eV lower.", "As a test of the program alone, VASP made r²SCAN+rVV10 single points on the same structures for 1099 steps of smaller fragments without spin. Its barriers differed from our DFT code's by a mean 0.004 eV (0.6% of their mean size), and by at most 0.03."], "outcome": "Its barrier is unknown, which doesn't show that the step is slow. The search with the potential found no path from these reactants to these products.", "reaction_energy_eV": {"rev-vdW-DF2": -0.24, "r²SCAN+rVV10": -0.34, "optB88-vdW": -0.19, "RPBE": 0.08, "range": "0.42 eV, 198% of their mean size (0.15 eV without RPBE)", "signs": "differ, but only by RPBE's"}, "run_times": ["a search for a fragment's poses with the learned potential PET-MAD (122 atoms): 1,580 s on 16 vCPUs (Intel Xeon).", "a search for a step's saddles with the learned potential PET-MAD (131 atoms): 4,993 s on 16 vCPUs (Intel Xeon)."]}